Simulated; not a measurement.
{"formula": "Ba2Cu3P4", "space_group": "Ibam", "property": "surface energy and work function", "of": {"face": "(1 1 0)", "terminations": ["Ba, with P at 0.48 Å beneath it as cut", "P, with 2 Cu at 0.26 Å beneath it as cut"]}, "method": {"name": "r²SCAN on a slab", "program": "dft", "known_error": "In our r²SCAN tests, work functions were 0.2 eV too low on average and up to 0.7 (37 faces of 16 crystals), and five elements' mean surface energies within 21% of measurement; compounds' are untested."}, "notes": ["The surface stress is rough: in our test on one face of a metal, it went from 0.8 to 1.9 N/m with the mesh and the thickness.", "The cut breaks 16.7 Ba–P (3.19 to 3.46 Å), 4.2 Cu–P (2.48 Å) and 2.1 P–P (2.25 Å) bonds per nm², for the two new faces together.", "The slab's two sides differ, so its energy and stress are their means, and any pair of numbers is in the order of the terminations.", "The slab is bare and stoichiometric. A learned potential (PET-OMat) chose its cut and starting positions, from which r²SCAN relaxed it, with its middle held. A reconstruction may have been missed, and no other thickness was tried."], "structure": {"cell": {"a": 9.341, "b": 12.358, "c": 6.193}, "sites": [["Ba", "8j", 0.202, 0.3911, 0], ["Cu", "4a", 0, 0, 0.25], ["Cu", "8g", 0, 0.2187, 0.25], ["P", "8j", 0.1324, 0.1215, 0], ["P", "8j", 0.1329, 0.6613, 0]], "relaxed_in": "r²SCAN", "starting_structure": "a calculated one from the Materials Project", "slab": {"atoms": 36, "thickness_A": 14.9, "surface_cell": {"a": 6.19, "b": 8.34, "gamma": 68.2}}}, "values": {"mean_surface_energy_J_per_m2": 0.59, "work_function_eV": [2.28, 3.8], "mean_tensile_surface_stress_averaged_over_directions_N_per_m": 0.6, "outer_atoms_move_out_from_slab_middle_A": [{"Ba": -0.03}, {"P": -0.27}]}, "ground_state": {"method": "r²SCAN", "program": "dft", "energy_above_hull_meV_per_atom": 0, "magnetic_order": "none"}, "notes_on_the_results": {"notes": ["Another cut of this face gives 0.62 J/m²."]}, "run_times": {"this_property": ["The learned potential PET-OMat, first guess at the structure, which DFT may not use (18 atoms): 7 s on 4 vCPUs (AMD EPYC).", "The learned potential PET-OMat, screening and relaxations of candidate slabs, 3 runs (at most 112 atoms): from 86 s (1 face) to 6.4 min (13 faces) on 16 vCPUs (AMD EPYC), summing to 9.6 min.", "r²SCAN relaxation in a fixed cell, 5 runs (cell with vacuum): from 35 s (36 atoms, 24 k-points, 4 steps) to 3.1 min (90 atoms, 12 k-points, 9 steps) on 16 vCPUs (AMD EPYC), summing to 6.9 min.", "r²SCAN single point, 9 runs: from 26 s (18 atoms, 9×9×9 k-mesh) to 2.9 min (90 atoms, 24 k-points, cell with vacuum) on 16 vCPUs (AMD EPYC), summing to 11 min.", "Together these used 7.4 vCPU-hours.", "These runs were for 5 cuts of its faces together."]}}